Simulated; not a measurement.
{"formula": "MnCu3", "space_group": "Pm-3m", "property": "magnetic ground state among collinear orders", "method": {"name": "r²SCAN", "program": "our DFT code", "known_error": "On metals of V to Ni other than oxides and halides in our tests, it told rightly whether a magnet has a net moment or is an antiferromagnet in 82 of 96, made strong magnets' net moments 14% too large on average, and gave moments to 13 of 22 that have no magnetic order. Its competing phases and elements may have used one too. Put on one zero, their energies agreed within 0.13 meV per atom in nine of ten, but about one magnetic run in fifty ended in another state."}, "notes": ["The moments are spins alone, and a site's is that within a sphere whose radius is about 0.4 of its atom's shortest bond.", "r²SCAN can give a metal moments that are too large, or that the real one lacks, and can choose the wrong order."], "caution": "Some of these results are doubtful; see the notes after them.", "structure": {"cell": {"a": 3.673}, "sites": [["Mn", "1a", 0, 0, 0], ["Cu", "3c", 0, 0.5, 0.5]], "relaxed_in": "r²SCAN", "starting_structure": "an ordered model of a disordered alloy, made by putting other elements into a structure from the Materials Project or the Crystallography Open Database and relaxing it with the learned potential PET-OMat"}, "values": {"magnetic_order": "antiferromagnetic", "kind_of_order_is_decided_in_this_method": true, "net_moment_μB_per_formula_unit": 0.0, "site_moments_μB": {"Mn": [3.94, -3.94], "Cu": [0.09, -0.09, 0.0]}, "list_of_orders": [{"order": "the ground state's order (spins opposed in 1/3 of the Mn–Mn pairs at 3.68 Å)", "energy_meV_per_magnetic_atom": -55}, {"order": "spins opposed in 2/3 of the Mn–Mn pairs at 3.68 Å", "energy_meV_per_magnetic_atom": -33}, {"order": "parallel spins", "energy_meV_per_magnetic_atom": 0}, {"order": "spins opposed in all of the Mn–Mn pairs at 3.68 Å", "energy_meV_per_magnetic_atom": 1.9}]}, "ground_state": {"method": "r²SCAN", "program": "our DFT code", "energy_above_hull_meV_per_atom": 51}, "repeats": [{"of": "relaxation and ground state", "report": ["VASP relaxed MnCu₃ again in r²SCAN, from our DFT code's structure but with its own starting spins, with VASP's own PAW files and energies of the elements. Our DFT code's values are in brackets.", "It has space group Pm-3m, with a = 3.673 Å (3.673 Å).", "Formation energy: 0.005 eV per atom (0.007).", "Volume: 12.39 Å³ per atom (12.39).", "Gap: 0.00 eV (0.00).", "Net moment: 0.00 μB per formula unit (0.00).", "Largest site moment: 3.95 μB (3.94).", "Magnetism: antiferromagnetic, with no net moment. Spins are opposed in 1/3 of the Mn–Mn pairs at 3.67 Å and in 2/3 at 5.19 Å. The spins form alternating (100) layers, 3.7 Å apart. The moments within atomic spheres, whose radii are about 0.4 of each atom's shortest bond and so grow with it, are Mn ±3.95; Cu ±0.09 and 0.00 μB.", "This is the lowest state found from four collinear starts. On the structure relaxed from parallel spins, rougher runs with fewer k-points give the states these energies in meV per Mn, by the share of Mn–Mn pairs that are opposed: this order (1/3 at 3.68 Å), −53; 2/3 at 3.68 Å, −35; parallel, 0; all at 3.68 Å, +44. With each relaxed and with the full k-points, this state lies 61 meV per Mn below parallel spins.", "This order strains the crystal by up to 1.4%, which is averaged out in the structure above."], "run_times": {"this_calculation": ["VASP, r²SCAN single point, 7 runs (spin-polarised, light settings): from 23 s (4 atoms, 5×5×5 k-mesh) to 6.3 min (8 atoms, 432 k-points) on 4 vCPUs, summing to 19 min.", "VASP, r²SCAN single point (8 atoms, 486 k-points, spin-polarised): 3.1 min on 16 vCPUs (Intel Xeon).", "The learned potential PET-OMat, finite-difference Hessian to precondition DFT's relaxation, 3 runs: from 7 s (4 atoms) to 10 s (8 atoms) on 4 vCPUs (Intel Xeon), summing to 25 s.", "VASP, r²SCAN relaxation (4 atoms, 500 k-points, spin-polarised, 2 steps): 89 s on 4 vCPUs (Intel Xeon).", "VASP, r²SCAN relaxation, 2 runs (spin-polarised): 2.0 min (4 atoms, 2,000 k-points, 2 steps) and 10 min (8 atoms, 486 k-points, 3 steps) on 16 vCPUs (AMD EPYC).", "VASP, r²SCAN single point with band energies (8 atoms, 486 k-points, bands at 121 k-points, spin-polarised): 5.4 min on 16 vCPUs (Intel Xeon).", "Together these used 6.9 vCPU-hours."]}}], "notes_on_the_results": {"notes": ["By their coarse meshes of k-points, the list's energies can be several meV off.", "Another structure of this formula, one from the Materials Project in space group P6_3/mmc, lies 16 meV per atom below the crystal.", "Spins are opposed in 1/3 of the Mn–Mn pairs at 3.67 Å and in 2/3 at 5.20 Å. The spins form alternating (100) layers, 3.7 Å apart.", "This is the lowest state found from four collinear starts. The list's distances and energies, per Mn, are from rougher runs with fewer k-points, on the structure relaxed from parallel spins. With the two compared states relaxed and with the full k-points, this state lies 58 meV per Mn below parallel spins.", "In its magnetic order, a distortion strains the crystal by up to 1.4%, which is averaged out in the structure that is given."]}}